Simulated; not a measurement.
{"formula": "MnPd9Ga2", "space_group": "P4/mmm", "property": "relaxed structure and formation energy", "method": {"name": "r²SCAN", "program": "dft", "known_error": "On magnetic metals in our tests, it missed measured formation enthalpies by 0.08 eV per atom and volumes by 2% on average. Its competing phases and elements may have used any of our builds. Put on one zero, their energies agreed within 0.13 meV per atom in nine of ten, but about one magnetic run in fifty ended in another state."}, "notes": ["A learned potential took the relaxation's first steps, and DFT finished it. No distortion of lower symmetry was looked for, except any that an order of spins or orbitals brings, so the crystal may be unstable against one.", "The hull is built from a list of measured and predicted phases of these elements, in the same method. Most of those were relaxed by a learned potential and then loosely by DFT, which in a few left the potential's cell as it was.", "In our tests the cohesive energies of 22 transition metals missed by 0.4 eV per atom on average, and a compound carries its elements' errors in proportion.", "The states at the Fermi level are averaged over about 0.1 eV.", "A label such as Pd1 counts that element's sites, in the structure's order.", "Our list of phases has no other structure of this formula, so none was compared.", "r²SCAN can give a metal moments that are too large, or that the real one lacks, and can choose the wrong order."], "caution": "Some of these results are doubtful; see the notes after them.", "structure": {"cell": {"a": 3.924, "c": 11.457}, "sites": [["Mn", "1a", 0, 0, 0], ["Pd", "1c", 0.5, 0.5, 0], ["Pd", "2e", 0, 0.5, 0.5], ["Pd", "2h", 0.5, 0.5, 0.3335], ["Pd", "4i", 0, 0.5, 0.1686], ["Ga", "2g", 0, 0, 0.3354]], "relaxed_in": "r²SCAN", "before_relaxation": {"source": "a calculated one from the Alexandria database", "space_group": "P4/mmm", "cell": {"a": 3.936, "c": 11.678}, "sites": [["Mn", "1a", 0, 0, 0], ["Pd", "1c", 0.5, 0.5, 0], ["Pd", "2e", 0, 0.5, 0.5], ["Pd", "2h", 0.5, 0.5, 0.3329], ["Pd", "4i", 0, 0.5, 0.167], ["Ga", "2g", 0, 0, 0.335]]}}, "values": {"formation_energy_eV_per_atom": -0.42, "energy_above_hull_meV_per_atom": 40, "cohesive_energy_eV_per_atom": 4.24, "band_gap_eV": 0.0, "states_at_fermi_level_per_eV_per_atom": 0.74, "unenhanced_sommerfeld_coefficient_mJ_per_K2_per_mol_of_atoms": 1.73, "density_g_per_cm3": 10.85, "volume_Å3_per_atom": 14.7, "magnetic_order": "antiferromagnetic", "kind_of_order_is_decided_in_this_method": false, "net_moment_μB_per_formula_unit": 0.0, "dimensions_of_bonding": 3, "is_polar": false, "nearest_neighbours_Å": {"Pd–Ga": 2.72, "Pd–Pd": 2.72, "Mn–Pd": 2.75}, "neighbours": {"Mn": "12 Pd (8 at 2.75 and 4 at 2.77 Å) [cuboctahedron]", "Pd1": "8 Pd at 2.75 Å and 4 Mn at 2.77 Å [cuboctahedron]", "Pd2": "4 Ga at 2.72 Å and 8 Pd (4 at 2.74 and 4 at 2.77 Å) [cuboctahedron]", "Pd3": "8 Pd (4 at 2.72 and 4 at 2.74 Å) and 4 Ga at 2.77 Å [cuboctahedron]", "Pd4": "8 Pd (2 at 2.72, 2 at 2.75 and 4 at 2.77 Å), 2 Ga at 2.74 Å and 2 Mn at 2.75 Å [cuboctahedron]", "Ga": "12 Pd (4 at 2.72, 4 at 2.74 and 4 at 2.77 Å) [cuboctahedron]"}, "shortest_distances_of_other_pairs_Å": {"Ga–Ga": 3.77, "Mn–Ga": 3.84, "Mn–Mn": 3.92}, "lowest_mixture_of_other_formulas": [{"formula": "Pd13Ga5", "space_group": "C2/m", "share_of_atoms": 0.6, "formation_energy_eV_per_atom": -0.558, "structure_is_from": "the Materials Project"}, {"formula": "Mn3Pd11", "space_group": "Cmmm", "share_of_atoms": 0.35, "formation_energy_eV_per_atom": -0.321, "structure_is_from": "our own calculations"}, {"formula": "MnPd5", "space_group": "Cmmm", "share_of_atoms": 0.05, "formation_energy_eV_per_atom": -0.261, "structure_is_by_analogy": true}], "energy_above_that_mixture_meV_per_atom": 40}, "notes_on_the_results": {"notes": ["The formation energy is relative to antiferromagnetic δ-Mn (lower in r²SCAN than its usual form), fcc Pd (ferromagnetic in r²SCAN, unlike the real metal; the moments lower that metal by about 10 meV per Pd atom) and α-Ga.", "The magnetic order is undecided, since the lowest states are too close to rank with confidence."]}, "run_times": {"relaxation_and_ground_state": ["The learned potential PET-OMat, first guess at the structure, which DFT may not use (12 atoms): 9 s on 4 vCPUs (AMD EPYC).", "r²SCAN single point, 2 runs (12 atoms, spin-polarised): 11 s (50 k-points) and 18 s (256 k-points, light settings) on 4 vCPUs (AMD EPYC).", "r²SCAN single point, 8 runs (spin-polarised): from 13 s (12 atoms, 486 k-points) to 38 s (24 atoms, 324 k-points) on 16 vCPUs (AMD EPYC), summing to 2.9 min.", "r²SCAN relaxation (12 atoms, 200 k-points, spin-polarised, 5 steps): 18 s on 16 vCPUs (AMD EPYC).", "r²SCAN single point with band energies (24 atoms, 324 k-points, bands at 77 k-points, spin-polarised): 61 s on 16 vCPUs (AMD EPYC).", "Together these used 70 vCPU-minutes."]}}